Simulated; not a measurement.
{"formula": "InGeTe3", "space_group": "P-31m", "property": "surface energy and band edges", "of": {"face": "(1 0 -1 1)", "termination": "Te, with In at 1.30 Å beneath it as cut"}, "method": {"name": "r²SCAN+rVV10 on a slab, with HSE06 for the band edges that are marked so", "program": "dft", "known_error": "In our tests on ten faces, ionisation energies were on average 0.4 eV off in HSE06 and 0.8 in r²SCAN, and up to 1.1 and 1.7 too low (MgO), and seven faces' affinities 0.3 and 0.4 eV off on average, and up to 0.9 and 1.2; the surface energy is untested."}, "notes": ["Layers, chains or molecules can stay where the learned potential left them, with forces under the limit, so the outer atoms' moves are unsure.", "The cut isn't flat, but goes round some atoms.", "The cut breaks 5.9 In–Te (3.01 Å) bonds per nm², for the two new faces together.", "The slab is bare and stoichiometric. A learned potential (PET-OMat) chose its cut and starting positions, from which r²SCAN+rVV10 relaxed it, with its middle held. A reconstruction may have been missed.", "The remaining notes are on the crystal's structure and ground state.", "Without spin–orbit coupling, a narrow gap in r²SCAN+rVV10 of a compound of Sb, Te, Hg or Tl can be too wide as well as too narrow.", "With spin–orbit coupling a gap in r²SCAN+rVV10 is usually too narrow, so it needn't be nearer the real one than the gap without."], "structure": {"cell": {"a": 7.145, "c": 7.215}, "sites": [["In", "2c", "1/3", "2/3", 0], ["Ge", "2e", 0, 0, 0.1667], ["Te", "6k", 0.3468, 0, 0.2639]], "relaxed_in": "r²SCAN+rVV10", "starting_structure": "a calculated one, made by putting other elements into a structure from the Materials Project or the Crystallography Open Database and relaxing it with the learned potential PET-OMat", "slab": {"atoms": 50, "thickness_A": 23.5, "surface_cell": {"a": 7.15, "b": 10.15, "gamma": 69.4}}}, "values": {"surface_energy_J_per_m2": 0.33, "ionisation_energy_eV": 5.44, "electron_affinity_eV": 4.71, "ionisation_energy_hse06_eV": 5.61, "electron_affinity_hse06_eV": 4.56, "gap_at_face_eV": 0.73, "tensile_surface_stress_averaged_over_directions_N_per_m": 0.3, "outer_atoms_move_out_from_slab_middle_A": {"Te": -0.03}}, "ground_state": {"method": "r²SCAN+rVV10", "program": "dft", "energy_above_hull_meV_per_atom": 0, "magnetic_order": "none"}, "notes_on_the_results": {"notes": ["The values leave out spin–orbit coupling, which takes the crystal's gap from 0.73 to 0.49 eV, and can move both band edges."]}, "run_times": {"this_property": ["The learned potential PET-OMat, first guess at the structure, which DFT may not use (10 atoms): 10 s on 4 vCPUs (AMD EPYC).", "The learned potential PET-OMat, screening and relaxations of candidate slabs, 3 runs (at most 128 atoms): from 46 s (1 face) to 3.2 min (13 faces) on 16 vCPUs (AMD EPYC), summing to 5.2 min.", "r²SCAN+rVV10 relaxation in a fixed cell, 6 runs (cell with vacuum): from 10 s (20 atoms, 16 k-points, 2 steps) to 2.4 min (80 atoms, 8 k-points, 4 steps) on 16 vCPUs (AMD EPYC), summing to 6.4 min.", "r²SCAN+rVV10 single point, 4 runs: from 10 s (10 atoms, 80 k-points) to 23 s (20 atoms, 16 k-points, cell with vacuum) on 4 vCPUs (AMD EPYC), summing to 70 s.", "r²SCAN+rVV10 single point, 8 runs: from 13 s (10 atoms, 120 k-points) to 1.8 min (80 atoms, 8 k-points, cell with vacuum) on 16 vCPUs (AMD EPYC), summing to 5.1 min.", "r²SCAN+rVV10 single point with band energies, 3 runs (cell with vacuum): from 21 s (30 atoms, 16 k-points, bands at 7 k-points) to 4.0 min (80 atoms, 8 k-points, bands at 11 k-points) on 16 vCPUs (AMD EPYC), summing to 5.5 min.", "r²SCAN+rVV10 single point with band energies (10 atoms, 4×4×4 k-mesh, bands at 1 k-point): 10 s on 4 vCPUs (AMD EPYC).", "HSE06 single point with band energies (10 atoms, 4×4×4 k-mesh, bands at 6 k-points): 54 s on 16 vCPUs (AMD EPYC).", "HSE06 single point, 2 runs (cell with vacuum): 4.4 min (20 atoms, 9 k-points) and 76 min (30 atoms, 6 k-points) on 16 vCPUs (AMD EPYC).", "HSE06 single point (50 atoms, 3 k-points, cell with vacuum): 97 min on 32 vCPUs (AMD EPYC).", "Together these used 80 vCPU-hours.", "These runs were for 3 cuts of its faces together."]}}